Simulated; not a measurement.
{"formula": "YPuBr6", "space_group": "C2", "property": "Bader charges", "method": {"name": "r²SCAN+rVV10, with Bader's analysis of the density", "program": "our DFT code", "known_error": "In our tests on over 100 crystals, our DFT code's and VASP's mean charges of an element differed by 0.01 e in the median, and by about 0.3 e at most, in perchlorates, where our DFT code's match a calculation with all the electrons."}, "notes": ["A Bader charge is not an oxidation state: in a salt it's usually smaller, and in an alloy it also counts how the atoms share the space.", "Our own script averages the atoms' charges, and gives any maximum of the density on a bond between two like atoms of a non-metal or metalloid to those atoms.", "The values leave out spin–orbit coupling.", "The remaining notes are on the crystal's structure and ground state.", "A partly filled 5f shell has several states in r²SCAN, and a calculation can end in one that is up to 0.1 eV per atom above the lowest, with another gap and another ranking of the magnetic orders.", "r²SCAN puts the filled 5f levels of plutonium too high and the empty ones too low, so the real gap may be much wider than r²SCAN's, as it was by 1.5 to 2 eV in our tests of three dioxides.", "With spin–orbit coupling a gap in r²SCAN+rVV10 is usually too narrow, so it needn't be nearer the real one than the gap without.", "r²SCAN+rVV10 can choose the wrong magnetic order, or give one to a crystal that really has none."], "caution": "The crystal's structure or ground state is in some doubt; see the notes after the results.", "values": {"mean_charges_e": {"Y": 2.08, "Pu": 1.92, "Br": -0.67}, "mean_basin_volumes_Å3": {"Y": 14.7, "Pu": 21.2, "Br": 40.5}}, "structure": {"cell": {"a": 7.199, "b": 12.517, "c": 6.746, "beta": 110.86}, "sites": [["Y", "2a", 0, 0, 0], ["Pu", "2a", 0, 0.3324, 0], ["Br", "4c", 0.2316, 0.1614, 0.2564], ["Br", "4c", 0.2396, 0.996, 0.753], ["Br", "4c", 0.2504, 0.3413, 0.7509]], "relaxed_in": "r²SCAN+rVV10", "starting_structure": "a calculated one from the Open Quantum Materials Database"}, "ground_state": {"method": "r²SCAN+rVV10", "program": "our DFT code", "energy_above_hull_meV_per_atom": 25, "magnetic_order": "antiferromagnetic", "kind_of_order_is_decided_in_this_method": false}, "notes_on_the_results": {"notes": ["The remaining notes are on the crystal's structure and ground state.", "The ground state's moments on plutonium are the spins alone, without the orbital moments that spin–orbit coupling brings. The real moments on plutonium, and their order, may be quite different, or they may vanish.", "The magnetic order is undecided, since the lowest states are too close to rank with confidence.", "In its magnetic order, a distortion shifts atoms by up to 0.01 Å, which is averaged out in the structure that is given."]}, "run_times": {"this_property": ["Our DFT code, r²SCAN+rVV10 single point with Bader charges (16 atoms, 96 k-points, spin-polarised): 4.9 min on 16 vCPUs (Intel Xeon)."]}}